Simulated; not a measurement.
{"formula": "AgScO2", "space_group": "R-3m", "property": "large polarons", "method": {"name": "r²SCAN, by Fröhlich's model and Feynman's solution of it, from the band masses, the Born charges and the vibrations at Γ", "program": "dft", "known_error": "In our tests on six simple semiconductors and halides, the electrons' coupling lay within 20% of the value that follows from measurements in five (listed by Devreese, arXiv:cond-mat/0004497) and was half of it in CuCl (whose measured phonon we took from memory), and holes, edges of d or f bands and compounds of Pb, Bi or Po weren't tested."}, "notes": ["Masses are in electron masses, at the polar phonons' energy from each band edge, and α is the Fröhlich coupling. The model leaves out short-range forces, which can trap a carrier whatever its α.", "Here k is in the reciprocal vectors of the cell that is given.", "The remaining notes are on the crystal's structure and ground state.", "r²SCAN puts Cu's and Ag's filled d levels too high, so such a compound's gap is typically 0.8 to 1.5 eV too narrow, and can close."], "values": {"electron_frohlich_coupling": 1.24, "electron_polaron_binding_meV": 88, "electron_polaron_mass_m_e": 0.82, "hole_frohlich_coupling": 1.63, "hole_polaron_binding_meV": 117, "hole_polaron_mass_m_e": 1.5, "mean_longitudinal_polar_phonon_meV": 70}, "structure": {"cell": {"a": 3.204, "c": 18.604}, "sites": [["Ag", "3a", 0, 0, 0], ["Sc", "3b", 0, 0, 0.5], ["O", "6c", 0, 0, 0.1116]], "relaxed_in": "r²SCAN", "starting_structure": "a calculated one from the Materials Project"}, "ground_state": {"method": "r²SCAN", "program": "dft", "energy_above_hull_meV_per_atom": 0, "magnetic_order": "none"}, "notes_on_the_results": {"notes": ["ε∞ is 5.38 and ε₀ is 12.2, and 1/ε∞ − 1/ε₀, as a mean over directions, is 0.102. The longitudinal polar modes that screen most lie between 56 and 83 meV.", "Electrons, at Γ: the conductivity mass is 0.63, and α uses ⟨√m⟩² = 0.72. Summed over the polar modes, α is 1.24, and with a mean phonon of 70 meV the length √(ħ/2mω) is 8.7 Å. The polaron is bound by 87.7 meV, and its mass is 0.82. With the band's anisotropy, the coupling adds to the polaron's mass, to first order, as α = 1.44 would in a round band. By direction and band, the masses run from about 0.30 to 1.3 or more, so one mass stands for them only roughly.", "Holes, at the zone-boundary point k = (0.5, 0, 0.5): the conductivity mass is 0.91, and α uses ⟨√m⟩² = 1.3. Summed over the polar modes, α is 1.63, and with a mean phonon of 70 meV the length √(ħ/2mω) is 6.5 Å. The polaron is bound by 117 meV, and its mass is 1.5. With the band's anisotropy, the coupling adds to the polaron's mass, to first order, as α = 2.58 would in a round band. By direction and band, the masses run from about 0.29 to 9.5 or more, so one mass stands for them only roughly. The band is no ellipsoid, and by a rough estimate its warping could change the polaron's mass by a tenth to a fifth.", "Each band within 0.12 eV of an edge is calculated out to 0.4 Å⁻¹ from it, and interpolated smoothly between the calculated directions. The conductivity mass is from the carriers' mean squared speed in those bands, by Boltzmann's weights. Their kT is set to two fifths of the phonons' energy, so that a parabolic band's current would be carried at that energy.", "For the coupling and the range of masses, a band is taken as a parabola in each direction, which understates α and the polaron's mass where it flattens further out. Where it doesn't reach the phonons' energy, the parabola is fitted where it comes nearest to that, and is rough. In the coupling, a split-off band counts by its Boltzmann factor at 300 K, or is left out if it's over 0.04 eV away and flat in some direction. A polaron's mass is the conductivity mass times the factor that Feynman's whole solution gives for the ellipsoid that best fits its band."]}, "run_times": {"this_property": ["r²SCAN DFPT Γ-point phonons, permittivity and Born charges with their ground state (4 atoms, 196 k-points, 256-point k-mesh for the field's response in a reduced basis): 2.3 min on 4 vCPUs (AMD EPYC).", "r²SCAN single point with band energies, 2 runs (4 atoms, 196 k-points): 2 s (bands at 56 k-points) and 3 s (bands at 98 k-points) on 4 vCPUs (AMD EPYC).", "Together these used 9.6 vCPU-minutes."]}}